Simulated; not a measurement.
{"formula": "La3In2Ga4", "space_group": "C2/m", "property": "electric field gradients and quadrupole couplings", "method": {"name": "r²SCAN", "program": "dft", "known_error": "In our tests on 74 crystals, 83 quadrupole couplings of various elements lay typically 10% from the measured ones, and within 25% four times in five, though small ones can be far off."}, "notes": ["The gradients are for atoms at rest. Vzz is the tensor's principal value of largest size. A coupling is the size of eQVzz/h, for the isotope's tabulated quadrupole moment Q (Stone, IAEA, INDC(NDS)-0833, 2021). A site's number counts its element's sites in the structure's order.", "Spin–orbit coupling is left out, which can move the gradients at and beside In. In our tests it moved some heavy elements' by next to nothing, and Bi's in Bi₂Se₃ by over half."], "caution": "Some of these results are doubtful; see the notes after them.", "values": {"sites": {"La1": {"Vzz_1e21_V_per_m2": -4.68, "asymmetry": 0.52, "isotope": "139La", "quadrupole_coupling_size_MHz": 23.3, "highest_NQR_line_MHz": 4.86}, "La2": {"Vzz_1e21_V_per_m2": 3.27, "asymmetry": 0.71, "isotope": "139La", "quadrupole_coupling_size_MHz": 16.3, "highest_NQR_line_MHz": 3.3}, "In": {"Vzz_1e21_V_per_m2": 0.71, "asymmetry": 0.42, "isotope": "115In", "quadrupole_coupling_size_MHz": 13.3, "highest_NQR_line_MHz": 2.19}, "Ga1": {"Vzz_1e21_V_per_m2": -0.52, "asymmetry": 0.11, "Vzz_axis": "towards a neighbouring Ga", "isotope": "69Ga", "quadrupole_coupling_size_MHz": 2.13, "highest_NQR_line_MHz": 1.07}, "Ga2": {"Vzz_1e21_V_per_m2": 0.71, "asymmetry": 0.63, "Vzz_axis": "towards a neighbouring In", "isotope": "69Ga", "quadrupole_coupling_size_MHz": 2.93, "highest_NQR_line_MHz": 1.56}}}, "structure": {"cell": {"a": 11.863, "b": 4.447, "c": 8.974, "beta": 100.13}, "sites": [["La", "2a", 0, 0, 0], ["La", "4i", 0.3338, 0, 0.3322], ["In", "4i", 0.3919, 0, 0.7266], ["Ga", "4i", 0.0672, 0, 0.4101], ["Ga", "4i", 0.2839, 0, 0.9607]], "relaxed_in": "r²SCAN", "starting_structure": "a calculated one from the Alexandria database"}, "ground_state": {"method": "r²SCAN", "program": "dft", "energy_above_hull_meV_per_atom": 35, "magnetic_order": "none"}, "notes_on_the_results": {"notes": ["By Löwdin's projections, Ga1's p orbital along the axis of Vzz holds 0.77 electrons, and the two across it 0.81 each on average; Ga2's p orbital along the axis of Vzz holds 0.75 electrons, and the two across it 0.81 each on average. These counts move charge from anions to cations, so they compare only between sites with like neighbours, and to about 0.03 electron. In our tests an imbalance of under 0.2 electron followed the gradient poorly.", "At La1, La2 and In, a coarser mesh of k-points may change the gradient by up to a quarter, or by 0.04 × 10²¹ V/m² where it is small."]}, "run_times": {"this_property": ["r²SCAN single point with electric field gradients, 2 runs (9 atoms): 27 s (784 k-points) and 48 s (1,728 k-points) on 16 vCPUs (AMD EPYC).", "r²SCAN single point (9 atoms, 432 k-points): 19 s on 16 vCPUs (AMD EPYC).", "Together these used 25 vCPU-minutes."]}}